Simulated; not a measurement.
{"material": "amorphous Hf₀.₈Al₀.₂O₁.₉ on monolayer MoTe₂", "family": "amorphous insulators on monolayer channels", "design": {"channel": "MoTe2", "host": "Hf", "guest": "Al", "share": 0.2, "nitrogen": 0}, "what": "band alignment of amorphous Hf₀.₈Al₀.₂O₁.₉ and monolayer MoTe₂, as the mean of 16 stacks", "method": "A stack is periodic, with one perfect trigonal prismatic sheet of 12 formula units between the two faces of a film of the insulator. The film was melted and quenched alone by the learned potential PET-MAD, with every mass set to 25 u, and four hydrogens on each face, which extra anions balance (two H₂O in an oxide). Restraints kept it within 21 Å, the anions apart, and each hydrogen on an anion near its face. That potential, with D3's dispersion, laid the sheet on the film and set the stack's height. Then r²SCAN+rVV10 relaxed its atoms for up to about eight steps at Γ, and r²SCAN at one other k-point lined up the sheet and the film's middle by the potentials at their atoms. The insulator's edges are medians over 6 cells of the glass alone, which PET-MAD quenched and r²SCAN relaxed. They are from PBE0 with 1/ε∞ of exact exchange, in one snapshot of PET-MAD's zero-point and 300 K vibrations. The sheet is cut from the 2H crystal, as r²SCAN+rVV10 relaxes that. Its edges are the free sheet's in HSE06, each moved as spin–orbit coupling moves r²SCAN's. The code is our DFT code, but for the crystal, the spin–orbit shifts and the glass's ε∞, which are VASP's. The optical permittivity is from r²SCAN in VASP.", "check_against_measurements": {"summary": "This method failed its check, against 20 barriers for holes by photoemission on MoS₂ and WS₂ of one or more layers. A change of insulator was 1.31 eV off (root mean square), where 0.5 was allowed and predicting no change gives 1.28. The values were 1.0 eV off, and the worst, one each of TiO₂ and ZnO, 2.5 eV. Three changes of channel on silica were 0.95 eV off, against 0.57. Six conduction edges by internal photoemission were from 0.4 eV too low to 1.4 eV too high. These figures are from before hydrogen was tethered to the anions in the melt. The channel's gap, which the barrier for electrons subtracts, is unchecked, as are the density, the permittivity and the bonds.", "properties": {}}, "caveats": ["The barriers rest on the dipoles of the film's faces, which the potential and the assumed amount of hydrogen set, and the standard errors leave that out. The potential feels no long-range field, and nothing keeps a film unpolarised. So a stack's barriers are for the film's middle, between faces whose own can differ by 2 eV. An insulator that is grown on a sheet may meet it quite differently, and its screening of the sheet's gap isn't included.", "A stack has a gap if r²SCAN gives it over 0.3 eV at its one k-point. The others are averaged in, and the mean is unsound if they are the majority.", "By our own rule, a cell is partly crystallised if its cations' strongest Bragg peak is over half a perfect crystal's. Glassy ones have 0.15 to 0.4 of it, and some lie between.", "The hybrid's gaps of these glasses can miss those of real films by about 2 eV either way. Silica's is 9.9 eV against a measured 8.9 (Afanas'ev and Stesmans, 2000).", "The quick quench leaves defects in some films, such as molecules of water, or silicon with under four anions."], "percent_of_stacks_with_a_gap": 100.0, "channel_gap_ev": 1.373, "values": {"electron_barrier_ev": 1.802, "hole_barrier_ev": 3.215, "insulator_gap_ev": 6.39, "density_g_cm3": 7.823, "optical_permittivity": 3.777}, "standard_errors_of_sampling": {"electron_barrier_ev": 0.073, "hole_barrier_ev": 0.082, "insulator_gap_ev": 0.086, "density_g_cm3": 0.069, "optical_permittivity": 0.037}, "standard_deviation_between_stacks_ev": 0.24, "with_the_glass_edges_from": {"r2scan": {"electron_barrier_ev": 1.042, "hole_barrier_ev": 2.185}, "hse06": {"electron_barrier_ev": 1.417, "hole_barrier_ev": 2.908}, "dielectric_dependent_pbe0_at_rest": {"electron_barrier_ev": 1.831, "hole_barrier_ev": 3.373}}, "partly_crystallised_but_counted_with_the_rest": {"stacks": "0 of 16", "cells_of_the_glass": "0 of 6"}, "estimate_for_four_sheets": {"how": "No such stack was calculated. Four free sheets' edges are placed by the potentials at their outermost sheet's atoms, in the monolayer's line-up. They are from a 6×6 k-mesh, which can widen the gap by about 0.1 eV.", "electron_barrier_ev": 1.822, "hole_barrier_ev": 3.208, "channel_gap_ev": 1.36}, "definitions": "The barrier for holes is the channel's valence edge less the insulator's, and that for electrons is the insulator's conduction edge less the channel's. By our own rule, the glass's valence edge passes over one filled level for every 20 anions, which in oxides usually puts it 0.2 to 0.7 eV under the highest, and with nitrogen can put it further. Its conduction edge passes over up to as many empty levels that are spread over fewer than ten atoms.", "run_times": ["r²SCAN and HSE06 on the channel in our DFT code, 2 runs (3 to 12 atoms): 17 to 235 s each on 16 vCPUs (AMD EPYC, Intel Xeon).", "melt, quench and vibrations of the glass with PET-MAD, 6 runs (116 atoms): 1,861 to 2,797 s each on 4 vCPUs (AMD EPYC).", "r²SCAN relaxation of the glass in our DFT code, 6 runs (116 atoms): 190 to 754 s each on 16 vCPUs (AMD EPYC, Intel Xeon).", "levels of the glass in our DFT code, once with HSE06 and twice with dielectric-dependent PBE0, 6 runs (116 atoms): 586 to 992 s each on 16 vCPUs (AMD EPYC, Intel Xeon).", "melt and quench of the film with PET-MAD, 16 runs (157 atoms): 2,080 to 4,168 s each on 4 vCPUs (AMD EPYC).", "relaxation of the sheet on the film with PET-MAD and D3, 16 runs (193 atoms): 593 to 836 s each on 4 vCPUs (AMD EPYC).", "r²SCAN+rVV10 relaxation of the stack in our DFT code, 16 runs (193 atoms): 154 to 281 s each on 16 vCPUs (AMD EPYC, Intel Xeon)."]}